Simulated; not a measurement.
{"step": "W(C2H5)Cl4* → WCl4* + C2H5*", "face": "W(110)", "about": "Part of a network of reactions for the thermal atomic layer deposition of W on itself. The slab was cut from the crystal at rev-vdW-DF2's lattice (a = 3.172 Å), and is 6.7 Å thick, with its lowest 50% of atoms held. In rev-vdW-DF2's tests of this slab with Cl, CO and an adatom, a finer k-mesh than the energies' moved an energy of adsorption by up to 0.04 eV (2.1%), a wider cell (where the site was the same) by 0.010 eV (0.5%), and more held layers by 0.02 eV (0.8%), where the percentages are of those energies' mean size.", "method": "Plane-wave PAW DFT in our DFT code. rev-vdW-DF2 made the structures and vibrations, from starts that learned potentials proposed, and r²SCAN+rVV10, optB88-vdW and RPBE are single points on those structures. optB88-vdW is close kin to rev-vdW-DF2, so their agreement shows little, and RPBE has no dispersion, so it binds large fragments too weakly. A star marks what is adsorbed. Each fragment is alone in its cell on a clean face, where a film that grows is crowded and rough. Energies are electronic, with no zero-point energy unless they say so. The slab is W64, with its lowest 32 atoms held, in a cell of 1.14 nm² by 25 Å, with a dipole correction. Its k-mesh is 3×3 for structures and 3×3 for energies, which are extrapolated from a Gaussian smearing of 0.2 eV. Each energy had a search for lower electronic states. rev-vdW-DF2's also tested for a magnet, and the other methods have spin only where it found one. Wavenumbers are with the slab held still, so by the reduced mass the stretch of a bond to one of its atoms is too low, by up to about half where that atom is much the lighter. Reactants and products are each at their lowest found, and apart, from runs that aren't among those timed here. Atoms count as bonded within 1.22 times the sum of their covalent radii plus 0.1 Å, and hollows of different stacking aren't told apart.", "search": "The learned potential PET-MAD began 36 scans and 80 guesses with the bonds half made, and refined the lowest, which it also tried at 24 other places. Another learned potential climbed from 32 copies of the lowest tops. DFT tried 1 of the lowest paths, and a lower one may exist. Moves between sites and conformers are taken to be faster than the step. One calculator jumped between all these structures, which is the likely cause of any warning on its trajectory's energy.", "known_errors": ["Against 15 barriers of small molecules on Ru, Rh, Ir and NiAl, derived from measurements (three are those of functionals that match molecular beams, one of them RPBE), the mean absolute error was 0.41 eV (46% of the mean size) in rev-vdW-DF2, 0.50 (55%) in r²SCAN+rVV10, 0.35 (39%) in optB88-vdW and 0.16 (18%) in RPBE. On average rev-vdW-DF2 put the 7 from the gas 0.56 eV (77%) too low, the 5 splittings on the surface 0.29 eV (31%) too low and the 3 recombinations 0.28 eV (22%) too high. In rev-vdW-DF2, 29 differences between them of over 0.2 eV (0.87 on average) were 58% off, and 86% had the right sign. So rev-vdW-DF2 missed our pass mark (0.2 eV and 25%, with differences under 50% off and 85% right in sign). RPBE met it. Trends between faces are barely tested. No measured case had a halogen, a precursor or a large ligand, or was on Mo or a silicide.", "In all 26 whole reactions that were checked against tabulated enthalpies (of metal halides, carbonyls and RuO₄), all four methods put the way from the gaseous precursor to the film too far uphill, by a mean 1.6 to 1.9 eV a molecule (47% to 57% of the mean size). Their spread doesn't show this error, and how it's shared among the steps is unknown.", "A random 162 steps were searched again on PET-MAD alone, about three times as hard and from another seed. In rev-vdW-DF2 its top was over 0.1 eV lower (about 14% of a typical barrier) in 24, and that much higher in 11. Only 10 of the lower ones were converged saddles that lead to the products, and those were at most 0.5 eV lower.", "As a test of the program alone, VASP made r²SCAN+rVV10 single points on the same structures for 1099 steps of smaller fragments without spin. Its barriers differed from our DFT code's by a mean 0.004 eV (0.6% of their mean size), and by at most 0.03."], "outcome": "On the lowest proposed path DFT couldn't converge this step's saddle, so the barrier is only an estimate, which may be too high or too low. The top is no stationary point: DFT relaxed it with its reacting coordinates held where PET-MAD's path was highest, and with springs on any other bond within the adsorbate that was about to part. ", "reaction_energy_eV": {"rev-vdW-DF2": -0.64, "r²SCAN+rVV10": -0.83, "optB88-vdW": -0.5, "RPBE": -0.37, "range": "0.46 eV, 79% of their mean size (0.33 eV without RPBE)", "signs": "agree"}, "in_rev-vdW-DF2": {"apart": {"W(C2H5)Cl4*": "W to 4 W; Cl to 2 W; Cl to 1 W (×3)", "WCl4*": "W to 4 W; Cl to 1 W (×3); Cl to 2 W", "C2H5*": "C to 3 W; H to 1 W (×3); C to 1 W"}, "at_the_top": {"bonds_to_the_slab_Å": {"W1–W(s)": [2.67, 2.67, 2.79, 3.35], "C2–W(s)": [2.26], "Cl9–W(s)": [2.58, 2.62], "Cl10–W(s)": [2.46], "Cl12–W(s)": [2.52, 2.81]}, "own_bonds_Å": {"W1–C2": 2.52, "W1–H3": 2.09, "C2–H4": 1.16, "C2–C5": 1.53, "W1–Cl9": 2.57, "W1–Cl10": 2.51, "W1–Cl11": 2.42, "W1–Cl12": 2.52}, "bader_charge_e": -1.6, "bader_charges_e": {"W1": 1.07, "C2": -0.43, "C5": 0.02, "Cl9": -0.56, "Cl10": -0.55, "Cl11": -0.57, "Cl12": -0.55}, "work_function_eV": {"clean": 5.02, "with_it": 5.23}, "d_band_centre_of_the_bonded_atoms_when_clean_eV": 0.0, "largest_move_of_a_slab_atom_Å": 0.21, "wavenumbers_cm-1": "35 51 76 90 97 118 124 129 141 161 167 181 188 204 221 240 261 264 276 318 384 627 873 952 977 1101 1160 1310 1381 1396 1454 2352 2557 2618 2946 3042", "structure_Å": "W1 0.00 0.00 2.10; C2 -1.96 1.59 2.08; H3 -1.16 1.55 2.90; H4 -1.91 2.75 2.08; C5 -3.24 1.16 2.80; H6 -3.15 0.15 3.22; H7 -4.17 1.18 2.16; H8 -3.51 1.86 3.61; Cl9 1.23 2.26 2.18; Cl10 1.89 -1.57 2.63; Cl11 -0.13 0.17 4.51; Cl12 -1.62 -1.91 2.29; W(s) 2.17 -1.69 0.19; W(s) 1.37 0.90 -0.02; W(s) -0.54 -1.78 0.02; W(s) -1.44 0.83 0.02; W(s) 0.40 3.50 0.02; W(s) -3.28 -1.74 0.03"}}, "run_times": ["a search for a fragment's poses with the learned potential PET-MAD (76 atoms): 592 s on 16 vCPUs (AMD EPYC).", "a search for a step's saddles with the learned potential PET-MAD (76 atoms): 3,377 s on 16 vCPUs (Intel Xeon).", "rev-vdW-DF2 search for a saddle and its ends in our DFT code, with the learned potential PET-MAD choosing the steps, 2 runs (76 atoms): 1,843 to 2,678 s each on 16 vCPUs (AMD EPYC, Intel Xeon).", "rev-vdW-DF2 relaxation of a slab in our DFT code (64 atoms): 78 s on 16 vCPUs (Intel Xeon).", "rev-vdW-DF2 single point on a slab in our DFT code, with a search for lower electronic states, 3 runs (64 to 76 atoms): 122 to 322 s each on 16 vCPUs (AMD EPYC, Intel Xeon).", "r²SCAN+rVV10 single point on a slab in our DFT code, with a search for lower electronic states, 2 runs (64 to 76 atoms): 151 to 370 s each on 16 vCPUs (AMD EPYC, Intel Xeon).", "optB88-vdW single point on a slab in our DFT code, with a search for lower electronic states, 2 runs (64 to 76 atoms): 45 to 79 s each on 16 vCPUs (AMD EPYC).", "RPBE single point on a slab in our DFT code, with a search for lower electronic states, 2 runs (64 to 76 atoms): 29 to 46 s each on 16 vCPUs (AMD EPYC).", "searches for saddles and their ends with a learned potential, and not DFT (76 atoms): 30 s on one shared H100.", "rev-vdW-DF2 force constants of an adsorbate by finite differences in our DFT code, 2 runs (76 atoms): 1,345 to 2,602 s each on 16 vCPUs (Intel Xeon)."]}